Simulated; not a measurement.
{"formula": "Li5NbO5", "space_group": "C2/m", "property": "refractive index and optical absorption", "method": {"name": "r²SCAN by independent particles, moved to HSE06's gap, without excitons, local fields, phonons or spin–orbit coupling", "program": "dft", "known_error": "In our tests on 54 crystals with direct gaps over 1.2 eV, it missed the refractive index measured below the gap by 3% on average, while Abbe numbers were about a quarter too high, and absorption near the edge was often only half the measured."}, "notes": ["The onsets share the error of HSE06's gap. In our tests on 35 oxides of early transition metals to which it gave over 4 eV, HSE06's gap was always wider than the measured one, mostly an edge of absorption, by 1.0 eV on average.", "The remaining notes are on the crystal's structure and ground state.", "In a wide-gap oxide of Ti, V, Nb, Ta, Mo or W, the gap in r²SCAN is typically 0 to 15% below the measured edge of absorption, by our tests."], "caution": "The crystal's structure or ground state is in some doubt; see the notes after the results.", "structure": {"cell": {"a": 9.672, "b": 4.01, "c": 5.787, "beta": 108.76}, "sites": [["Li", "2a", 0, 0, 0], ["Li", "4i", 0.2875, 0, 0.1555], ["Li", "4i", 0.3091, 0, 0.6384], ["Nb", "2c", 0, 0, 0.5], ["O", "2d", 0, 0.5, 0.5], ["O", "4i", 0.1462, 0, 0.3263], ["O", "4i", 0.1576, 0, 0.8179]], "relaxed_in": "r²SCAN", "starting_structure": "a calculated one from the Materials Project"}, "values": {"refractive_index_at_long_wavelengths": 1.89, "electronic_permittivity": 3.57, "refractive_index_at_589_nm": 1.93, "refractive_index_at_589_nm_by_polarisation": {"along b": 1.91, "at 22° from a": 1.93, "at 41° from c": 1.96}, "birefringence_at_long_wavelengths": 0.044, "birefringence_at_589_nm": 0.047, "abbe_number": 29, "onset_of_direct_absorption_at_1_per_μm_eV": 4.92, "onset_above_band_gap_eV": 0.29, "onset_of_direct_absorption_at_10_per_μm_eV": 5.39, "direct_absorption_at_589_nm_per_μm": 0, "efficiency_of_an_ideal_solar_cell_0.5_μm_thick_by_direct_absorption_percent": 0.0}, "ground_state": {"method": "r²SCAN", "program": "dft", "energy_above_hull_meV_per_atom": 10, "magnetic_order": "none"}, "notes_on_the_results": {"notes": ["Every transition is moved up by 1.08 eV, which makes the least direct gap 4.77 eV, as in HSE06. The band gap in HSE06 is 4.63 eV, and without phonons nothing is absorbed between the two.", "The transition across r²SCAN's least direct gap, at Γ, is weak: its Kane energy 2|p|²/m is 0.04 eV, as a mean over polarisations. The first transition at that point whose mean Kane energy is 1 eV or more lies 0.47 eV higher.", "Some polarisation reaches 1 per μm at 4.84 eV, and at 5.32 eV all of them do, a spread of 0.48 eV.", "Up to 12 eV, the mean ε₂, smoothed, has peaks of 6.9 at 6.2 eV and 4.4 at 10.9 eV.", "The remaining notes are on the crystal's structure and ground state.", "Learned potentials relaxed some other structures of this formula and put them higher, and DFT didn't calculate them, so one may still be lower."]}, "run_times": {"this_property": ["HSE06 single point with band energies (11 atoms, 50 k-points, bands at 5 k-points): 17 s on 16 vCPUs (AMD EPYC).", "r²SCAN single point with independent-particle optics, 2 runs (11 atoms, 200 k-points): 5 s (1 k-point for the optics, 23 empty bands) and 2.2 min (32 empty bands) on 4 vCPUs (AMD EPYC).", "Together these used 14 vCPU-minutes."]}}